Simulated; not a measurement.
{"formula": "La2HfCo", "space_group": "Pnma", "property": "relaxed structure and formation energy", "method": {"name": "r²SCAN", "program": "dft", "known_error": "On alloys and other crystals with few anions or none in our tests, it missed measured formation enthalpies by 0.05 eV per atom and volumes by 1.5% on average. Its competing phases and elements may have used any of our builds. Put on one zero, their energies agreed within 0.13 meV per atom in nine of ten, but about one magnetic run in fifty ended in another state."}, "notes": ["A learned potential took the relaxation's first steps, and DFT finished it. No distortion of lower symmetry was looked for, except any that an order of spins or orbitals brings, so the crystal may be unstable against one.", "The values with spin–orbit coupling rest on a further run, with no atom moved. All the others leave it out.", "The hull is built from a list of measured and predicted phases of these elements, in the same method. Most of those were relaxed by a learned potential and then loosely by DFT, which in a few left the potential's cell as it was.", "In our tests the cohesive energies of 22 transition metals missed by 0.4 eV per atom on average, and a compound carries its elements' errors in proportion.", "The states at the Fermi level are averaged over about 0.1 eV.", "The formation energy is relative to double hcp La, hcp Hf and ferromagnetic fcc Co (lower in r²SCAN than its usual form).", "Our list of phases has no other structure of this formula, so none was compared.", "r²SCAN puts the magnetic metals Cr, Fe and Co too low in energy beside many of their compounds, so one that has been made can seem unstable, most of all where that element is among its competing phases. In our tests, the formation energies of CoSb, Co₂P, Zr₂Co, HfCo₂, FeGe, FeSi and Cr₃Si lay about 0.1 to 0.2 eV per atom above measured ones, but those of Pt's alloys with Cr or Fe (CrPt₃, FePt, FePt₃ and Fe₃Pt) lay about as far below."], "structure": {"cell": {"a": 6.683, "b": 9.872, "c": 6.312}, "sites": [["La", "8d", 0.1886, 0.0703, 0.1771], ["Hf", "4c", 0.0586, 0.25, 0.6794], ["Co", "4c", 0.3848, 0.25, 0.484]], "relaxed_in": "r²SCAN", "before_relaxation": {"source": "a guess, made by putting other elements into a known structure and scaling its cell", "space_group": "Pnma", "cell": {"a": 6.87, "b": 9.54, "c": 6.225}, "sites": [["La", "8d", 0.1685, 0.0697, 0.1763], ["Hf", "4c", 0.0551, 0.25, 0.6643], ["Co", "4c", 0.3688, 0.25, 0.4739]]}}, "values": {"formation_energy_eV_per_atom": 0.099, "energy_above_hull_meV_per_atom": 305, "cohesive_energy_eV_per_atom": 4.64, "band_gap_eV": 0.0, "states_at_fermi_level_per_eV_per_atom": 1.08, "unenhanced_sommerfeld_coefficient_mJ_per_K2_per_mol_of_atoms": 2.55, "density_g_per_cm3": 8.22, "volume_Å3_per_atom": 26.02, "magnetic_order": "none", "formation_energy_with_spin_orbit_eV_per_atom": 0.096, "band_gap_with_spin_orbit_eV": 0.0, "states_at_fermi_level_with_spin_orbit_per_eV_per_atom": 1.08, "dimensions_of_bonding": 3, "is_polar": false, "nearest_neighbours_Å": {"Hf–Co": 2.42, "La–Co": 2.88}, "neighbours": {"La": "3 Co (1 at 2.88, 1 at 2.94 and 1 at 3.42 Å, the nearest two 100° apart), 6 La at 3.47 to 3.64 Å and 5 Hf at 3.59 to 3.78 Å", "Hf": "2 Co at 2.42 and 2.50 Å (148° apart), 2 Hf at 3.46 Å and 10 La at 3.59 to 3.78 Å", "Co": "2 Hf at 2.42 and 2.50 Å (89° apart) and 6 La (2 at 2.88, 2 at 2.94 and 2 at 3.42 Å)"}, "lowest_mixture_of_other_formulas": [{"formula": "HfCo", "space_group": "Pm-3m", "share_of_atoms": 0.5, "formation_energy_eV_per_atom": -0.412, "structure_is_from": "the Materials Project"}, {"formula": "La", "share_of_atoms": 0.5}], "energy_above_that_mixture_meV_per_atom": 305}, "notes_on_the_results": {"notes": ["No lower state came from starting with parallel or opposed spins."]}, "run_times": {"relaxation_and_ground_state": ["The learned potential PET-OMat, first guess at the structure, which DFT may not use (16 atoms): 10 s on 4 vCPUs (AMD EPYC).", "r²SCAN single point, 3 runs (16 atoms): from 36 s (90 k-points, light settings) to 69 s (24 k-points, spin-polarised) on 4 vCPUs (Intel Xeon), summing to 2.6 min.", "r²SCAN single point, 17 runs: from 12 s (16 atoms, 90 k-points, spin-polarised, light settings) to 2.8 min (32 atoms, 48 k-points, spin-polarised, light settings) on 16 vCPUs, summing to 15 min.", "r²SCAN relaxation (16 atoms, 96 k-points, 6 steps): 17 s on 16 vCPUs (AMD EPYC).", "r²SCAN single point with band energies (16 atoms, 120 k-points, bands at 126 k-points): 30 s on 16 vCPUs (AMD EPYC).", "r²SCAN single point with density of states (16 atoms, 75 k-points, 600-point k-mesh for the density of states): 20 s on 16 vCPUs (AMD EPYC).", "r²SCAN+SOC single point with density of states (16 atoms, 75 k-points, 600-point k-mesh for the density of states): 5.3 min on 16 vCPUs (Intel Xeon).", "Together these used 5.8 vCPU-hours."]}}